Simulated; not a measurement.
{"formula": "LaCrSnO6", "space_group": "P-31c", "property": "relaxed structure and formation energy", "method": {"name": "r²SCAN+U (U = 1 eV on Cr)", "program": "dft", "known_error": "On oxides and halides with a U in our tests, it missed measured formation enthalpies by 0.03 eV per atom and volumes by 1% on average. Its competing phases and elements may have used any of our builds. Put on one zero, their energies agreed within 0.13 meV per atom in nine of ten, but about one magnetic run in fifty ended in another state."}, "notes": ["A learned potential took the relaxation's first steps, and DFT finished it. No distortion of lower symmetry was looked for, except any that an order of spins or orbitals brings, so the crystal may be unstable against one.", "The values with spin–orbit coupling rest on a further run, with no atom moved and the spins started along c. All the others leave it out.", "The hull is built from a list of measured and predicted phases of these elements, in the same method. Most of those were relaxed by a learned potential and then loosely by DFT, which in a few left the potential's cell as it was.", "The energies of the metals with a U, and of O₂, F₂ and Cl₂, each have a shift that is fitted to measured formation enthalpies.", "r²SCAN+U can choose the wrong magnetic order, or give one to a crystal that really has none."], "caution": "Some of these results are doubtful; see the notes after them.", "structure": {"cell": {"a": 5.202, "c": 10.238}, "sites": [["La", "2b", 0, 0, 0], ["Cr", "2c", "1/3", "2/3", 0.25], ["Sn", "2d", "2/3", "1/3", 0.25], ["O", "12i", 0.0251, 0.3908, 0.1441]], "relaxed_in": "r²SCAN+U (U = 1 eV on Cr)", "before_relaxation": {"source": "a calculated one from the Open Quantum Materials Database", "space_group": "P-31c", "cell": {"a": 5.215, "c": 10.204}, "sites": [["La", "2b", 0, 0, 0], ["Cr", "2c", "1/3", "2/3", 0.25], ["Sn", "2d", "2/3", "1/3", 0.25], ["O", "12i", 0.0245, 0.3814, 0.1429]]}}, "values": {"formation_energy_eV_per_atom": -2.344, "energy_above_hull_meV_per_atom": 171, "band_gap_eV": 0.56, "gap_is_direct": false, "least_direct_gap_eV": 0.64, "density_g_per_cm3": 5.61, "volume_Å3_per_atom": 13.33, "magnetic_order": "ferromagnetic", "kind_of_order_is_decided_in_this_method": true, "net_moment_μB_per_formula_unit": 1.0, "formation_energy_with_spin_orbit_eV_per_atom": -2.342, "band_gap_with_spin_orbit_eV": 0.55, "dimensions_of_bonding": 3, "is_polar": false, "nearest_neighbours_Å": {"Cr–O": 1.87, "Sn–O": 2.05, "La–O": 2.46}, "neighbours": {"La": "6 O at 2.46 Å [LaO₆ octahedron]", "Cr": "6 O at 1.87 Å [CrO₆ octahedron, angles 84 to 97°]", "Sn": "6 O at 2.05 Å [SnO₆ octahedron, angles 76 to 97°]", "O": "1 Cr at 1.87 Å, 1 Sn at 2.05 Å (Cr–O–Sn 100°) and 1 La at 2.46 Å"}, "shortest_distances_of_other_pairs_Å": {"Cr–Sn": 3.0, "La–Cr": 3.95, "La–Sn": 3.95}, "lowest_mixture_of_other_formulas": [{"formula": "LaCrO4", "space_group": "P2_1/c", "share_of_atoms": 0.667, "formation_energy_eV_per_atom": -2.789, "structure_is_from": "the Materials Project"}, {"formula": "SnO2", "space_group": "P4_2/mnm", "share_of_atoms": 0.333, "formation_energy_eV_per_atom": -1.968, "structure_is_from": "the Materials Project"}], "energy_above_that_mixture_meV_per_atom": 171}, "notes_on_the_results": {"notes": ["Through its 6 O, La shares corners with 6 Cr and 6 Sn. Through its 6 O, Cr shares edges with 3 Sn, and corners with 6 La. Through its 6 O, Sn shares edges with 3 Cr, and corners with 6 La.", "The formation energy is relative to double hcp La, Cr's fitted energy, grey Sn and O₂'s fitted energy.", "Another structure of this formula, one from the Materials Project in space group P1, lies 129 meV per atom above the crystal.", "Occupations of the d shells' natural orbitals, out of 1 for each spin, with U = 1 eV on Cr: Cr, majority 0.96, 0.47 × 2, 0.39 × 2 and minority 0.40 × 2, 0.26 × 2, 0.18.", "The electrons with a U may settle in several states, and this is the lowest that a search found in this cell.", "The band gap is indirect, from a point near k = (0.3, 0.3, 0.22) to Γ. Both edges of the gap belong to the majority spin. The least direct gap within one spin lies at M. Here k is in the reciprocal axes of the conventional cell.", "In our tests on oxides of tetravalent or pentavalent Cr, so narrow a gap in r²SCAN with a U was typically a quarter of HSE06's. So it may be several times too narrow, though the only one that we could set against measurement was too wide."]}, "run_times": {"relaxation_and_ground_state": ["The learned potential PET-OMat, first guess at the structure, which DFT may not use (18 atoms): 13 s on 4 vCPUs (AMD EPYC).", "r²SCAN+U single point, 8 runs (18 atoms): from 11 s (96 k-points, spin-polarised, light settings) to 25 s (108 k-points, spin-polarised, light settings) on 4 vCPUs (AMD EPYC), summing to 2.0 min.", "r²SCAN+U single point, 7 runs (spin-polarised): from 11 s to 25 s (both of those: 36 atoms, 48 k-points, light settings) on 16 vCPUs (AMD EPYC), summing to 2.0 min.", "r²SCAN+U search for the lowest filling of the orbitals, 2 runs (18 atoms, 12 k-points, spin-polarised, light settings): 10 to 93 s each on 4 vCPUs (AMD EPYC).", "r²SCAN+U relaxation (18 atoms, 108 k-points, spin-polarised, 5 steps): 19 s on 16 vCPUs (AMD EPYC).", "r²SCAN+U single point with band energies, 3 runs (18 atoms, spin-polarised): from 11 s (75 k-points, bands at 14 k-points) to 21 s (196 k-points, bands at 75 k-points) on 16 vCPUs (AMD EPYC), summing to 44 s.", "r²SCAN+U+SOC single point with band energies (18 atoms, 75 k-points, bands at 14 k-points): 26 s on 16 vCPUs (AMD EPYC).", "Together these used 71 vCPU-minutes."]}}